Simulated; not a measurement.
{"fragment": "Ta(CH3O)(NH2)", "formula": "TaCH5NO", "face": "ε-TaN(10-11)", "about": "Part of a network of reactions for the thermal atomic layer deposition of TaN on itself. The slab was cut from the crystal at rev-vdW-DF2's lattice (a = 5.210, c = 2.913 Å), and is 9.2 Å thick, with its lowest 58% of atoms held and N outermost. In rev-vdW-DF2 it had the lowest surface energy of 12 endings with the film's own formula, of 4 low-index faces that aren't polar, each in its smallest cell. In rev-vdW-DF2's tests of this slab with Cl, CO and an adatom, a finer k-mesh than the energies' moved an energy of adsorption by up to 0.02 eV (0.7%), a wider cell (where the site was the same) by 0.006 eV (0.3%), and more held layers by 0.03 eV (1.1%), where the percentages are of those energies' mean size. Vibrations are taken on a rigid slab, so by the reduced mass the stretch of a bond to one of its N, other than H's, can be a quarter or more too low. The film is taken to be this form of the crystal, though it may grow in another, or be amorphous.", "method": "Plane-wave PAW DFT. rev-vdW-DF2 made the structures and vibrations, from starts that learned potentials proposed, and r²SCAN+rVV10, optB88-vdW and RPBE are single points on those structures. optB88-vdW is close kin to rev-vdW-DF2, so their agreement shows little, and RPBE has no dispersion, so it binds large fragments too weakly. A star marks what is adsorbed. Each fragment is alone in its cell on a clean face, where a film that grows is crowded and rough. Energies are electronic, with no zero-point energy unless they say so. The slab is Ta48N48, with its lowest 56 atoms held, in a cell of 1.12 nm² by 27.5 Å, with a dipole correction. Its k-mesh is 2×2 shifted for structures and 3×3 shifted for energies, which are extrapolated from a Gaussian smearing of 0.2 eV. Each energy had a search for lower electronic states. rev-vdW-DF2's also tested for a magnet, and the other methods have spin only where it found one. Free molecules and solids were relaxed in rev-vdW-DF2 too, in cells and meshes of their own, and each method has one cutoff for them and the slab. Atoms count as bonded within 1.22 times the sum of their covalent radii plus 0.1 Å, and hollows of different stacking aren't told apart. Wavenumbers are with the slab held still, so by the reduced mass the stretch of a bond to one of its atoms is too low, by up to about half where that atom is much the lighter.", "search": "The learned potential PET-MAD relaxed 112 starts, which were made by docking it at random sites. It then tried 64 changes to the lowest. Another learned potential relaxed 144 more starts. DFT relaxed 5 of the proposed structures.", "known_errors": ["Against 9 binding energies of H, O and small molecules on Ru, Rh and Ir, derived from measurements, the mean absolute error was 0.33 eV (29% of the mean size) in rev-vdW-DF2, 0.49 (43%) in r²SCAN+rVV10, 0.33 (29%) in optB88-vdW and 0.29 (25%) in RPBE. In rev-vdW-DF2, all of them were too strong. RPBE's error is mostly that of NH₃ and two alkanes, which it binds too weakly or not at all. In rev-vdW-DF2, 7 differences between them of over 0.2 eV (0.61 on average) were 25% off, and 100% had the right sign. So rev-vdW-DF2 missed our pass mark (0.2 eV and 25%, with differences under 50% off and 85% right in sign). Trends between faces are barely tested. No measured case had a halogen, a precursor or a large ligand, or was on Mo or a compound.", "In all 26 whole reactions that were checked against tabulated enthalpies (of metal halides, carbonyls and RuO₄), all four methods put the way from the gaseous precursor to the film too far uphill, by a mean 1.6 to 1.9 eV a molecule (47% to 57% of the mean size). Their spread doesn't show this error, and how it's shared among the steps is unknown.", "A random 75 early fragments were searched again, about three times as hard and from another seed. In rev-vdW-DF2 that found a state over 0.1 eV lower (3% of a mean formation energy) in 6 of them, by at most 0.8 eV. The larger ones among them had had about 50 to 65 starts on PET-MAD, where later ones have 112."], "first_starts_that_became_something_else_on_PET-MAD": {"Ta(NH2)* + CH3O*": 3}, "formation_energy_eV": {"reaction": "Ta(solid) + CH4(g) + H2O(g) + NH3(g) → Ta(CH3O)(NH2)* + 2 H2(g)", "rev-vdW-DF2": -1.89, "r²SCAN+rVV10": -1.95, "optB88-vdW": -2.07, "RPBE": -0.89, "range": "1.18 eV, 69% of their mean size (0.18 eV without RPBE)", "signs": "agree"}, "in_rev-vdW-DF2": {"bonded": "Ta to 2 N and 4 Ta; N to 1 Ta", "bonds_to_the_slab_Å": {"Ta1–N(s)": [2.0, 2.13], "Ta1–Ta(s)": [2.81, 3.11, 3.18, 3.42], "N7–Ta(s)": [2.18]}, "own_bonds_Å": {"C2–H3": 1.1, "C2–H4": 1.1, "C2–H5": 1.1, "Ta1–O6": 1.89, "C2–O6": 1.4, "Ta1–N7": 2.16, "N7–H8": 1.03, "N7–H9": 1.02}, "bader_charge_e": 0.63, "bader_charges_e": {"Ta1": 1.78, "C2": 0.55, "H3": 0.02, "H4": 0.02, "H5": 0.01, "O6": -1.17, "N7": -1.3, "H8": 0.36, "H9": 0.36}, "work_function_eV": {"clean": 4.28, "with_it": 3.5}, "d_band_centre_of_the_bonded_atoms_when_clean_eV": 0.95, "largest_move_of_a_slab_atom_Å": 0.14, "wavenumbers_cm-1": "12 37 60 85 125 138 164 197 203 425 480 486 586 695 742 1138 1140 1156 1428 1438 1441 1480 2910 2977 2979 3315 3414", "poses_and_their_eV_above_it_on_the_structures_mesh": [["Ta to 2 N and 4 Ta; N to 1 Ta", 0.0], ["Ta to 2 N and 4 Ta; N to 1 Ta", 0.09]], "structure_Å": "Ta1 0.00 0.00 1.09; C2 -1.41 0.12 4.04; H3 -1.99 1.05 4.00; H4 -2.09 -0.73 4.20; H5 -0.70 0.17 4.89; O6 -0.70 -0.07 2.84; N7 2.06 0.41 1.60; H8 2.32 1.35 1.91; H9 2.47 -0.26 2.25; Ta(s) -1.48 0.17 -1.29; Ta(s) 0.51 -2.47 -0.85; Ta(s) 0.48 2.76 -0.88; N(s) 0.58 0.71 -0.84; Ta(s) 2.70 0.10 -0.46; N(s) -1.03 -1.42 0.12"}, "run_times": ["a search for a fragment's poses with the learned potential PET-MAD (105 atoms): 879 s on 16 vCPUs (Intel Xeon).", "relaxations with a learned potential, and not DFT (105 atoms): 36 s on one shared H100.", "rev-vdW-DF2 relaxation of a slab, 6 runs (96 to 105 atoms): 72 to 1,129 s each on 16 vCPUs (AMD EPYC, Intel Xeon).", "rev-vdW-DF2 single point on a slab, with a search for lower electronic states, 3 runs (96 to 105 atoms): 88 to 982 s each on 16 vCPUs (AMD EPYC, Intel Xeon).", "r²SCAN+rVV10 single point on a slab, with a search for lower electronic states, 2 runs (96 to 105 atoms): 280 to 429 s each on 16 vCPUs (AMD EPYC).", "optB88-vdW single point on a slab, with a search for lower electronic states, 2 runs (96 to 105 atoms): 127 to 171 s each on 16 vCPUs (AMD EPYC, Intel Xeon).", "RPBE single point on a slab, with a search for lower electronic states, 2 runs (96 to 105 atoms): 103 to 525 s each on 16 vCPUs (Intel Xeon).", "rev-vdW-DF2 force constants of an adsorbate by finite differences in the DFT code, 2 runs (105 atoms): 617 to 1,188 s each on 16 vCPUs (AMD EPYC)."]}